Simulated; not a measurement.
{"formula": "CuNb2Se4S2", "space_group": "C2/m", "property": "band gap", "method": {"name": "HSE06, without phonons or spin–orbit coupling", "program": "dft", "known_error": "In our tests HSE06 left no gap in two magnets that are measured to have one of about 1 eV or more."}, "notes": ["The calculation keeps the crystal's symmetry, so it could miss a gap that needs orbitals or charges to order, or atoms to pair."], "caution": "Some of these results are doubtful; see the notes after them.", "values": {"band_gap_eV": 0.0, "sizes_of_the_largest_moments_within_atomic_spheres_μB": {"Cu": 0.32, "Se": 0.11}}, "structure": {"cell": {"a": 12.421, "b": 3.338, "c": 10.136, "beta": 115.99}, "sites": [["Cu", "2a", 0, 0, 0], ["Nb", "4i", 0.325, 0, 0.7182], ["Se", "4i", 0.0003, 0, 0.2375], ["Se", "4i", 0.3413, 0, 0.456], ["S", "4i", 0.2021, 0, 0.1194]], "relaxed_in": "r²SCAN+rVV10", "starting_structure": "a calculated one from the Open Quantum Materials Database"}, "ground_state": {"method": "r²SCAN+rVV10", "program": "dft", "energy_above_hull_meV_per_atom": 72, "band_gap_eV": 0.0, "magnetic_order": "ferromagnetic", "kind_of_order_is_decided_in_this_method": false}, "notes_on_the_results": {"notes": ["Neither spin has a gap at the Fermi level in HSE06.", "HSE06's run for the gap ends with other moments than the ground state's: the net moment per formula unit goes from 0.37 to 0.78 μB.", "The remaining notes are on the crystal's structure and ground state.", "The magnetic order is undecided, since the lowest states are too close to rank with confidence. DFT often gives a metal weak moments that the real one lacks, so this one's may not be real."]}, "run_times": {"this_property": ["HSE06 single point with band energies (9 atoms, 108 k-points, bands at 14 k-points, spin-polarised): 83 s on 16 vCPUs (AMD EPYC).", "PBEsol+U single point (9 atoms, 24 k-points, spin-polarised): 47 s on 4 vCPUs (Intel Xeon).", "HSE06 single point (9 atoms, 108 k-points, spin-polarised): 70 s on 16 vCPUs (AMD EPYC).", "Together these used 44 vCPU-minutes."]}}